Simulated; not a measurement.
{"formula": "CaMg3GeN4", "space_group": "Cm", "property": "point defect", "of": {"defect": "Mg vacancy", "site": ["Mg", "2a", 0.7895, 0, 0.152]}, "method": {"name": "HSE06 supercell at one k-point, with the atoms held where r²SCAN left them after a search in PBEsol, and corrected for its size", "program": "VASP 6.6.1, with our DFT code for the band gap and the permittivities, and pydefect 0.10.1 for the correction", "known_error": "This sort of defect wasn't checked systematically, but donors' levels deeper than 0.1 eV were 0.3 eV from measured ones on average, and anion vacancies' 0.5 eV; it binds localised holes less deeply than our study in r²SCAN, by up to 2 eV in the widest gaps."}, "notes": ["VASP then ran HSE06 on six of the defect's structures and on the perfect cell, with the atoms held. Those are the states that were stable in r²SCAN or might become so, and the hybrid hasn't tested any other charge. The valence-band top is the perfect cell's highest level, moved by r²SCAN's step from its k-point to the true top, and the gap of 2.3 eV is HSE06's by our DFT code.", "At a charge of 0 or above, the vacancy's holes can bond the anions around it in many ways. So further starting structures brought those anions together, or moved one towards the empty site. The most promising new structures, if any, were also relaxed in r²SCAN, and count where it finds them clearly lower. A still lower one isn't ruled out.", "Only the nearest neighbours are listed, so longer bonds may be left out.", "The remaining notes are on the crystal's structure and ground state.", "The gap in r²SCAN is typically 20 to 30% too narrow, by our tests."], "caution": "Some of these results are doubtful; see the notes after them.", "structure": {"cell": {"a": 11.378, "b": 3.296, "c": 8.249, "beta": 131.99}, "sites": [["Ca", "2a", 0, 0, 0], ["Mg", "2a", 0.1413, 0, 0.7886], ["Mg", "2a", 0.3381, 0, 0.5367], ["Mg", "2a", 0.7895, 0, 0.152], ["Ge", "2a", 0.5856, 0, 0.3785], ["N", "2a", 0.1395, 0, 0.5378], ["N", "2a", 0.3815, 0, 0.1127], ["N", "2a", 0.5566, 0, 0.8377], ["N", "2a", 0.7257, 0, 0.333]], "relaxed_in": "r²SCAN", "starting_structure": "a calculated one, made by putting other elements into a structure from the Materials Project or the Crystallography Open Database and relaxing it with the learned potential PET-OMat"}, "values": {"host_band_gap_eV": 2.32, "stable_charges": null, "transition_levels": [{"charges": "+2/-1", "above_valence_band_eV": null, "below_conduction_band_eV": null}, {"charges": "-1/-2", "above_valence_band_eV": 0.98, "below_conduction_band_eV": 1.35}]}, "ground_state": {"method": "r²SCAN", "program": "our DFT code", "energy_above_hull_meV_per_atom": 47, "magnetic_order": "none"}, "notes_on_the_results": {"notes": ["Charges from +2 to −2 were calculated, in a supercell of 72 atoms whose images lie 10.6 Å apart. There, at one mean-value k-point, away from Γ, VASP relaxed 27 defect structures with PBEsol, and then, with r²SCAN, the best at each charge that the defect held. A relaxation stops, often at its first step in the second functional, once it is predicted to gain under 4 meV more in the first or 8 meV in the second, and that gain is counted. One that runs out of steps may have up to 50 meV left. The size correction (after Kumagai and Oba) uses a static permittivity of 10.5 to 15.8 by axis. Of three sites it is on the one that is lowest at a charge of −2, by 0.11 and 0.48 eV in PBEsol. Its other charges were started only there, and on another site its levels may differ.", "As the Fermi level rises through the gap, the defect's charge seems to go from +2 to −1, then −2. (+2/−1) isn't settled: at a charge of 0, a further hole may well be held like the one before it, but this method can't show by how much. Whatever that state's energy, the charges +1 and −1 cross 0.41 eV above the valence-band top and 1.92 eV below the conduction-band bottom, so the acceptor level is at least that deep. The charge of +2 may not be stable at all, since the state at a charge of 0 may lie lower. (−1/−2) lies 0.98 eV above the valence-band top and 1.35 eV below the conduction-band bottom.", "Counting from the valence-band top, the study from r²SCAN's energies, in the same gap, has (+2/−1) unsettled at 0.50 eV; (−1/−2) at 1.14 eV. That study's energy at a charge of −1 isn't plain r²SCAN's, whose self-interaction tends to spread a carrier. The trapped hole's energy is taken from its orbital, as calculated in the same structure without that carrier. Not all of that study's levels are settled.", "At a charge of −2, its 4 nearest N (at first 2.05 to 2.13 Å away) move about 0.2 Å outwards. At a charge of −1, with one unpaired electron and 54% of the atoms' spin on one N, its 4 nearest N (at first 2.05 to 2.13 Å away) move about 0.2 Å outwards. At a charge of +2, one N atom nearby moves 2.2 Å, into the empty site, and then has 1 N at 1.20 Å.", "At a charge of +2, HSE06 leaves a force of 1.8 eV/Å, net of any in the perfect cell, on an atom, so that state might gain up to some tenths of an eV by relaxing. With self-interaction taken out, the study in r²SCAN traps a hole 1.14 eV from the valence-band top, at a charge of −1. Methods can differ by half an eV or more on such a carrier, even on one structure.", "These further numbers aren't settled. By HSE06's own states, at +2, +1, 0, −1 and −2, (0/−1) lies 0.15 eV inside the valence band, and (+2/−1) lies 0.47 eV above the valence-band top. The energy of so spread a hole depends on the cell. At its one k-point, the perfect crystal's highest filled level lies 0.09 eV below the valence-band top, and the hole gains up to 0.14 eV by exchange with itself.", "The study in r²SCAN has these doubts, which the hybrid hasn't tested. With the Fermi level at the valence-band top, Ge on Mg's site and a distant vacancy of Ge together cost 3.1 eV less, so there this vacancy may turn into such a pair.", "The remaining notes are on the crystal's structure and ground state.", "The crystal lies 47 meV per atom above another structure of this formula, one built by analogy with a form of CaMg₃SiN₄, in space group I4_1/a."]}, "run_times": {"this_property": ["Our DFT code, r²SCAN single point (9 atoms, 81 k-points): 13 s on 4 vCPUs (Intel Xeon).", "Our DFT code, HSE06 single point with band energies (9 atoms, 81 k-points, bands at 2 k-points): 62 s on 16 vCPUs (Intel Xeon).", "Our DFT code, r²SCAN single point with band energies (9 atoms, 192 k-points, bands at 4 k-points): 18 s on 4 vCPUs (Intel Xeon).", "Our DFT code, r²SCAN DFPT Γ-point phonons, permittivity and Born charges with their ground state (9 atoms, 144 k-points, further k-points of its own for the field's response): 4.3 min on 4 vCPUs (Intel Xeon Platinum 8259CL).", "pydefect, finite-size charge corrections, 36 runs: 2 to 4 s each on 4 vCPUs, summing to 83 s.", "Its runs, timed or not, include those on the perfect crystal, and the semilocal search for the defect's structures."]}}